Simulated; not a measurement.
{"formula": "MnRhGe", "space_group": "P6_3/mmc", "property": "optical response and colour of a metal", "method": {"name": "r²SCAN", "program": "dft", "known_error": "In our tests on 21 metals, its reflectance near 633 nm missed the measured one by 4 percentage points in the median, but by 19 to 28 in copper, TiN and AuAl₂, and in an earlier test by 38 in VN."}, "notes": ["The spectrum is that of independent particles, without local fields or spin–orbit coupling. The free electrons' damping isn't calculated, but taken as 0.1 eV. The transitions between bands are smeared by 0.1 eV, and their lifetimes, which would smooth peaks and dips, are left out.", "A reflectance is a flat surface's at normal incidence, and the colour is that of its mirror reflection in daylight. They and ε are means over polarisations. The film is free-standing and has that mean ε, and the sunlight is AM1.5G. The sphere is far smaller than the wavelength, and a value for a range is a mean over photon energy.", "These are the figures of the magnetic order that is given, and can change much with that order. The plasma energy and colour can be far off if the moments are false.", "The lowest plasmon is taken as the first energy at which ε₁ rises through zero with an ε₂ under 2, or under 5 if that zero is sharp. The strongest peak of energy loss can lie far higher. Over 8 eV ε₁ often grazes zero, so the plasmon can be many eV wide, and another zero could have counted. Its energy hasn't been tested against measurement.", "The remaining notes are on the crystal's structure and ground state.", "The crystal lies 69 meV per atom above another structure of this formula, a measured one (COD 1535989) in space group Ima2.", "r²SCAN can give a metal moments that are too large, or that the real one lacks, and can choose the wrong order.", "r²SCAN's large moments on Mn made several metals' volumes over 5% too large in our tests."], "values": {"unscreened_plasma_energy_of_free_electrons_eV": 6.0, "least_unscreened_plasma_energy_over_polarisations_eV": 5.82, "polarisation_of_plasmon_and_onset": "none, as they are those of the mean ε", "lowest_plasmon_eV": 19.89, "interband_onset_eV": null, "reflectance_percent": {"450 nm": 45, "550 nm": 48, "633 nm": 51, "650 nm": 52}, "permittivity_at_633_nm": {"ε1": -0.59, "ε2": 15}, "interband_ε2": {"0.5 eV": 22, "0.75 eV": 14, "1 eV": 9.7, "1.25 eV": 12, "1.5 eV": 16, "2 eV": 15, "3 eV": 10, "5 eV": 9.0}, "plasmonic_quality_−ε1/ε2_at_633_nm": 0.04, "colour_CIELAB": {"L*": 75, "a*": 1, "b*": 4, "C*": 4}, "sunlight_absorbed_by_an_opaque_piece_percent": 43, "daylight_through_a_10_nm_film_percent": 30, "width_of_hyperbolic_range_eV": 0.0, "absorption_of_a_small_sphere_in_water_um2_per_um3": {"400 to 700 nm": 17, "700 to 1350 nm": 8.1}, "mean_interband_ε2_from_800_to_2500_nm": 14}, "structure": {"cell": {"a": 4.259, "c": 5.497}, "sites": [["Mn", "2a", 0, 0, 0], ["Rh", "2c", "1/3", "2/3", 0.25], ["Ge", "2d", "1/3", "2/3", 0.75]], "relaxed_in": "r²SCAN", "starting_structure": "a guess, made by putting other elements into a known structure and scaling its cell"}, "ground_state": {"method": "r²SCAN", "program": "dft", "energy_above_hull_meV_per_atom": 69, "magnetic_order": "ferromagnetic"}, "notes_on_the_results": {"notes": ["The free electrons' plasma energy is 6.00 eV (5.8 across c and 6.4 along c). The mean ε₁ first rises through zero at 1.48 eV, but with an ε₂ of 17 that is too damped to count as a plasmon. The lowest zero that is sharp, or has little loss, is the plasmon at 19.89 eV.", "Up to 8 eV, the mean ε₂ of the transitions between bands has a local peak of 18 at 1.7 eV. It is already over 1 at 0.3 eV, the lowest energy that is looked at, so no onset is given. A clear window, in which it stays under 1 just above the plasmon, is looked for only where the plasmon lies under 5 eV.", "At 633 nm, by axis, ε is 3.1 + 15i across c and −8.0 + 15i along c. Depending on the polarisation, it reflects 46% across c and 62% along c, a contrast of 16 points.", "The absorption of a small sphere of it in water has no strong, clear peak between 0.5 and 5 eV, but rises to 52 μm² per μm³ by 5 eV. The sphere's plasmon needs ε₁ near −3.5 and a small ε₂.", "From 4.91 eV to 6.47 eV, ε₁ is negative for one polarisation and positive for another, and that is the widest of several such stretches. But to count as hyperbolic it has to be larger in size than ε₂ in both, and no such range is 0.05 eV wide. Within that stretch it comes nearest at 5.53 eV, where ε is 0.68 + 9.0i across c and −0.60 + 7.9i along c."]}, "run_times": {"this_property": ["r²SCAN single point with independent-particle optics (6 atoms, 1,440 k-points, 100 bands, k·p interpolation between the k-points, spin-polarised): 94 s on 4 vCPUs (AMD EPYC)."]}}